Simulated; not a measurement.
{"what": "The passage of one Y atom through graphene with a divacancy whose 4 rim atoms are replaced by O.", "series": ["Metals through graphene with a divacancy whose 4 rim atoms are replaced by O (the metal changes)", "Y through openings in graphene (the opening changes)"], "method": "Plane-wave PAW DFT in our DFT code, with a smooth cutoff about 540 eV, Gaussian smearing of 0.05 eV, a dipole correction and a search for lower electronic states at each minimum and top. Structures, and every value that names no other method, are from r²SCAN+rVV10 on a shifted 2×2 k-mesh, at its own lattice constant. The values of HSE06+rVV10, rev-vdW-DF2, RPBE are single points at those structures, and not their own minima or saddles. HSE06's rVV10 has our DFT code's own fitted damping. RPBE has no dispersion. Each value under energies includes the change that r²SCAN+rVV10 gave on a shifted 4×4 k-mesh. The periodic cell is neutral, with one guest, and the sheet free-standing, with no substrate, metal film or field. Energies are static, with no zero-point or thermal terms, and with collinear spin and no spin–orbit coupling.", "search": "The learned potential PET-MAD-S 1.6 proposed the structures: it dropped the atom on up to ten spots of each face (or of one, where they're alike) and put it at 16 random places in the sheet, all within 2.5 Å of the defect's middle, and relaxed 13 ways through, of which 2 had their minima relaxed in DFT. The minima and tops given here were then relaxed in r²SCAN+rVV10, with every atom free and the cell fixed, the tops by a climbing elastic band. The atom was also dropped into the widest channel, and straight over the potential's best landing, in r²SCAN+rVV10 itself. The path is the lowest over all those hops, which may be joined through copies by symmetry. Hops that looked far lower than the highest weren't climbed. No path was tried on which the atom stays behind in place of one of the sheet's, so a lower route may exist.", "lab_check": "The barriers are unchecked, as we found no measured one for a metal's passage through a known opening. Against related measurements, mostly on supported sheets or bulk crystals, r²SCAN+rVV10 missed two of our marks. Taking a top under the free atom's energy plus 0.3 eV as passable, it gave 4 of 5 reported outcomes (3 of them inferred with DFT's help), but not the only one that was blocked, Au at bilayer silica. For K on graphene it gave a binding 46% (0.46 eV) stronger, and a height just over 7% lower, than those on graphite, against marks of 25% and 7%. It met our marks on 6 bond lengths in graphene's holes (1.2% off on average; 4 are EXAFS fits of N-doped carbon powders) and on adatoms' sites and magnetism (5 of 6 right, but not Co's site).", "known_errors": "The search can miss a lower path or minimum. A second one, with other random starts and twice the effort, moved 5 of 58 random cases' barriers by over 0.1 eV: one down by 0.4 eV (53%), and four up by 8 to 14%. Another learned potential led DFT to a barrier over 0.1 eV lower in 2 of 27 (by 4 to 5%), and to such a deeper minimum in 1 of 28 (by 7% of its binding). Cells about twice as large moved 10 barriers by 0.05 eV on average (1.5% of their mean, but 45% of the smallest), and their binding energies by up to 7%, though the cases that depend most on the k-mesh weren't among them. In 4 cases VASP, on the same structures, differed by up to 0.02 eV in the barrier (at most 8%) and up to 0.13 eV in the binding energy (29% of that one).", "definitions": "A minimum counts if the guest has pulled none of the sheet's atoms from its place and lies within 3.3 Å of the defect's axis, or else only where no other was found. A landing is the lowest such one that an atom dropped from that side relaxed into, which can lie within the sheet, or at which the proposed paths stopped at over 0.5 Å from the middle on that side, if the way from there has the same top. A barrier is the path's top over that landing, so it leaves out the energy to get away again afterwards. The binding energy is the free atom's and the empty sheet's, less that of the deepest minimum that counts, which needn't lie on the path. A height is over the sheet's middle plane, as that lies about the atom. The solid metal is hcp Y.", "empty_sheet": {"cell": "C66O4", "unstrained_lattice_constant_A": 2.455, "faces_are_alike": true, "widest_straight_channel_radius_to_the_nuclei_A": 1.9, "buckling_A": 0.01, "cell_moment_muB": {"r²SCAN+rVV10": 0.0, "HSE06+rVV10": 0.0, "rev-vdW-DF2": 0.0, "RPBE": 0.0}, "work_function_of_the_upper_face_eV": 3.96, "about": "This is the lowest form that was found from starts near the plain cut. One whose atoms have hopped to other sites could be lower.", "largest_move_as_the_opening_relaxed_A": 0.1}, "free_atom_moment_muB": {"r²SCAN+rVV10": 1.0, "HSE06+rVV10": 1.0, "rev-vdW-DF2": 1.0, "RPBE": 1.0}, "outcome": "A trap lies on the path, out of which the atom has to climb about 1.5 eV in r²SCAN+rVV10, more than the barrier from above. In r²SCAN+rVV10 the opening holds the atom 3.2 eV more tightly than the perfect sheet does, so getting away costs more than passing. In its deepest minimum the guest has opened a bond of the sheet, and pushed one O 1.8 Å from its site. That minimum still counts, as each atom keeps at least half of its bonds.", "energies": {"barrier_from_above_eV": {"r²SCAN+rVV10": 1.06, "HSE06+rVV10": 1.02, "rev-vdW-DF2": 1.03, "RPBE": 1.21}, "binding_energy_eV": {"r²SCAN+rVV10": 4.96, "HSE06+rVV10": 4.6, "rev-vdW-DF2": 4.61, "RPBE": 3.99}, "top_over_the_free_atom_eV": {"r²SCAN+rVV10": -3.21, "HSE06+rVV10": -2.89, "rev-vdW-DF2": -2.92, "RPBE": -2.08}, "top_over_the_deepest_minimum_eV": {"r²SCAN+rVV10": 1.75, "HSE06+rVV10": 1.71, "rev-vdW-DF2": 1.69, "RPBE": 1.91}, "deepest_minimum_over_the_solid_metal_eV": {"r²SCAN+rVV10": -0.63}, "top_over_the_solid_metal_eV": {"r²SCAN+rVV10": 1.13}, "deepest_minimum_over_an_adatom_on_the_perfect_sheet_eV": {"r²SCAN+rVV10": -3.21, "HSE06+rVV10": -2.9, "rev-vdW-DF2": -2.91, "RPBE": -3.04}, "top_over_an_adatom_on_the_perfect_sheet_eV": {"r²SCAN+rVV10": -1.46, "HSE06+rVV10": -1.2, "rev-vdW-DF2": -1.23, "RPBE": -1.13}}, "agreement": {"barrier_from_above": "The 4 functionals span 0.19 eV (18% of r²SCAN+rVV10's value), and agree on the sign.", "binding_energy": "The 4 functionals span 0.97 eV (20% of r²SCAN+rVV10's value), and agree on the sign.", "top_over_the_free_atom": "The 4 functionals span 1.13 eV (35% of r²SCAN+rVV10's value), and agree on the sign."}, "landing_from_above": {"height_A": 0.43, "nearest_neighbours_A": {"O": [2.14, 2.14, 2.69, 2.69], "C": [2.39, 2.39, 2.66, 2.66, 2.79]}, "guest_hirshfeld_moment_muB": 0.0, "guest_bader_charge_e": 2.1, "sheet_bonds_opened": ["C–O from 1.38 to 2.66 Å", "C–O from 1.38 to 2.66 Å"], "largest_move_of_a_sheet_atom_A": 1.44, "cell_moment_muB": {"r²SCAN+rVV10": 0.0, "HSE06+rVV10": 0.0, "rev-vdW-DF2": 0.0, "RPBE": 0.0}, "work_function_of_the_upper_face_eV": 4.34}, "deepest_minimum": {"height_A": -0.22, "nearest_neighbours_A": {"O": [2.15, 2.22, 2.6, 2.63], "C": [2.45, 2.46, 2.67, 2.68]}, "guest_hirshfeld_moment_muB": 0.0, "guest_bader_charge_e": 2.14, "sheet_bonds_opened": ["C–O from 1.38 to 2.65 Å", "C–O from 1.38 to 2.62 Å"], "largest_move_of_a_sheet_atom_A": 1.81, "cell_moment_muB": {"r²SCAN+rVV10": 0.0, "HSE06+rVV10": 0.0, "rev-vdW-DF2": 0.0, "RPBE": 0.0}, "work_function_of_the_upper_face_eV": 4.51}, "top_of_the_path": {"height_A": 0.66, "nearest_neighbours_A": {"O": [2.12, 2.16, 2.36, 2.55], "C": [2.39, 2.45, 2.66, 2.83]}, "guest_hirshfeld_moment_muB": 0.07, "guest_bader_charge_e": 2.1, "sheet_bonds_opened": ["C–O from 1.38 to 2.58 Å"], "largest_move_of_a_sheet_atom_A": 1.62, "cell_moment_muB": {"r²SCAN+rVV10": 1.0, "HSE06+rVV10": 1.0, "rev-vdW-DF2": 0.98, "RPBE": 0.99}, "work_function_of_the_upper_face_eV": 3.73, "energy_of_bending_the_sheet_alone_eV": 5.61}, "path": {"about": "From above to below, in r²SCAN+rVV10, without the finer mesh. Energies count from the landing from above, and the images' include the smearing's entropy.", "steps": [{"minimum_eV": 0.0, "height_A": 0.43, "nearest_neighbours_A": {"O": [2.14, 2.14, 2.69, 2.69], "C": [2.39, 2.39, 2.66, 2.66, 2.79]}}, {"hop": "climbed", "top_eV": 1.03, "images_height_A": [0.43, 0.79, 0.66, 0.42, -0.71], "images_eV": [0.0, 0.36, 1.03, 0.25, -0.48], "images_cell_moment_muB": [0.0, 0.0, 1.0, 0.0, 0.0]}, {"minimum_eV": -0.48, "height_A": -0.71, "nearest_neighbours_A": {"O": [2.05, 2.28, 2.32, 2.46], "C": [2.27, 2.59]}}, {"hop": "climbed", "top_eV": 0.47, "images_height_A": [-0.71, -0.62, -0.42, -0.16, 0.03], "images_eV": [-0.48, 0.47, 0.2, -0.3, -0.33], "images_cell_moment_muB": [0.0, 1.0, 1.0, 0.0, 0.0]}, {"minimum_eV": -0.33, "height_A": 0.03, "nearest_neighbours_A": {"O": [2.14, 2.14, 2.37, 2.37], "C": [2.48, 2.48, 2.79, 2.79, 2.84, 2.84]}}, {"hop": "a copy of another by symmetry", "top_eV": 0.47, "images_height_A": [-0.03, 0.16, 0.42, 0.62, 0.71], "images_eV": [-0.33, -0.3, 0.2, 0.47, -0.48], "images_cell_moment_muB": [0.0, 0.0, 1.0, 1.0, 0.0]}, {"minimum_eV": -0.48, "height_A": 0.71, "nearest_neighbours_A": {"O": [2.05, 2.28, 2.32, 2.46], "C": [2.27, 2.59]}}, {"hop": "a copy of another by symmetry", "top_eV": 1.03, "images_height_A": [0.71, -0.42, -0.66, -0.79, -0.43], "images_eV": [-0.48, 0.25, 1.03, 0.36, 0.0], "images_cell_moment_muB": [0.0, 0.0, 1.0, 0.0, 0.0]}, {"minimum_eV": 0.0, "height_A": -0.43, "nearest_neighbours_A": {"O": [2.14, 2.14, 2.69, 2.69], "C": [2.39, 2.39, 2.66, 2.66, 2.79]}}], "crosses_this_far_from_the_axis_A": 0.5, "higher_paths_tops_eV": [2.05]}, "structures": {"about": "Cartesian positions in Å, from r²SCAN+rVV10, of the guest and of 24 of the sheet's atoms about its way.", "cell": [[14.728, 0.0, 0.0], [-7.364, 12.755, 0.0], [0.0, 0.0, 14.0]], "empty": ["C -1.78 2.49 0.00", "O -0.58 1.81 0.00", "C -1.82 3.88 0.00", "C 1.82 -3.88 0.00", "O 0.58 -1.81 0.00", "C 1.78 -2.49 0.00", "O 1.86 0.41 0.00", "C 3.04 -0.30 0.00", "C 0.63 2.48 0.00", "C 1.84 1.78 0.00", "C 0.63 3.90 0.00", "C 2.98 -1.72 0.00", "C 4.27 0.37 0.00", "C 3.06 2.49 0.00", "C -4.27 -0.37 0.00", "C -4.30 -1.79 0.00", "C -3.06 -2.49 0.00", "C -3.04 0.30 0.00", "O -1.86 -0.41 0.00", "C -4.24 2.45 0.00", "C -2.98 1.72 0.00", "C -0.63 -3.90 0.00", "C -1.84 -1.78 0.00", "C -0.63 -2.48 0.00"], "landing_from_above": ["Y -0.74 0.43 0.08", "C -1.87 2.48 0.57", "O -0.16 1.88 -1.37", "C -1.85 3.86 0.25", "C 1.82 -3.89 -0.06", "O 0.58 -1.86 -0.39", "C 1.80 -2.50 -0.22", "O 1.91 0.43 -0.39", "C 3.07 -0.30 -0.22", "C 0.73 2.51 -0.66", "C 1.92 1.83 -0.30", "C 0.62 3.89 -0.22", "C 2.99 -1.73 -0.20", "C 4.28 0.37 -0.06", "C 3.09 2.51 -0.01", "C -4.27 -0.33 0.25", "C -4.27 -1.75 -0.02", "C -3.06 -2.48 -0.22", "C -3.08 0.38 0.57", "O -1.71 -0.80 -1.38", "C -4.34 2.51 0.36", "C -3.12 1.80 0.55", "C -0.63 -3.94 -0.01", "C -1.81 -1.89 -0.66", "C -0.63 -2.58 -0.30"], "deepest_minimum": ["Y -0.63 0.38 -0.28", "C -1.98 2.56 -1.01", "O -1.08 2.00 -1.73", "C -1.85 3.91 -0.48", "C 1.84 -3.90 0.10", "O 0.60 -1.85 0.35", "C 1.82 -2.50 0.21", "O 1.91 0.40 0.27", "C 3.08 -0.31 0.21", "C 0.64 2.41 0.25", "C 1.88 1.84 0.24", "C 0.62 3.83 0.04", "C 3.02 -1.74 0.18", "C 4.30 0.36 0.15", "C 3.11 2.50 0.16", "C -4.24 -0.32 -0.21", "C -4.25 -1.74 0.08", "C -3.03 -2.47 0.30", "C -3.07 0.39 -0.62", "O -1.64 -0.70 1.29", "C -4.34 2.51 -0.33", "C -3.16 1.79 -0.67", "C -0.61 -3.94 0.13", "C -1.77 -1.85 0.67", "C -0.61 -2.57 0.34"], "top_of_the_path": ["Y -0.67 -0.04 0.22", "C -1.90 2.57 -0.06", "O -0.75 1.97 -0.56", "C -1.85 3.94 0.13", "C 1.83 -3.90 0.00", "O 0.60 -1.91 -0.46", "C 1.82 -2.53 -0.16", "O 1.84 0.40 0.02", "C 3.05 -0.32 -0.06", "C 0.63 2.47 0.30", "C 1.84 1.82 0.05", "C 0.61 3.91 0.22", "C 3.00 -1.73 -0.10", "C 4.27 0.37 -0.02", "C 3.06 2.49 0.05", "C -4.23 -0.32 -0.01", "C -4.25 -1.75 -0.21", "C -3.04 -2.50 -0.41", "C -3.02 0.38 0.20", "O -1.56 -0.85 -1.53", "C -4.30 2.51 0.16", "C -3.07 1.79 0.11", "C -0.61 -3.97 -0.05", "C -1.76 -1.96 -0.85", "C -0.61 -2.63 -0.40"]}, "run_times": ["relaxation with r²SCAN+rVV10 in our DFT code (2 atoms): 4 s on 8 vCPUs (AMD EPYC).", "starting structures, relaxed by the learned potential PET-MAD-S 1.6 (70 atoms): 58 s on 4 vCPUs (AMD EPYC).", "r²SCAN+rVV10 relaxations in our DFT code, with searches for lower electronic states, 15 runs (70 to 71 atoms): 95 to 1,210 s each on 16 vCPUs (AMD EPYC, AMD EPYC 9755, Intel Xeon).", "a search for resting places and paths, by the learned potential PET-MAD-S 1.6 (71 atoms): 842 s on 8 vCPUs (AMD EPYC).", "r²SCAN+rVV10 climbing elastic band in our DFT code, with a search for lower electronic states at its top, 9 runs (71 atoms): 339 to 2,811 s each on 16 vCPUs (AMD EPYC, AMD EPYC 9755, Intel Xeon).", "single points in our DFT code, with searches for lower electronic states, by r²SCAN+rVV10, rev-vdW-DF2, RPBE, 5 runs (1 to 71 atoms): 76 to 1,066 s each on 16 vCPUs (AMD EPYC, Intel Xeon).", "HSE06+rVV10 single point in our DFT code, started from r²SCAN+rVV10's, with searches for lower electronic states, 3 runs (71 atoms): 740 to 2,931 s each on 16 vCPUs (AMD EPYC, Intel Xeon).", "single points in our DFT code, with searches for lower electronic states, by r²SCAN+rVV10 (70 atoms): 214 s on 16 vCPUs (AMD EPYC).", "HSE06+rVV10 single point in our DFT code, started from r²SCAN+rVV10's, with searches for lower electronic states, 2 runs (1 to 70 atoms): 15 to 37 s each on one H200.", "r²SCAN+rVV10 relaxation of the solid metal in our DFT code (2 atoms): 49 s on 8 vCPUs (AMD EPYC)."]}